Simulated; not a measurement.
{"formula": "Li4Fe2WTeO12", "space_group": "P1", "property": "relaxed structure and formation energy", "method": {"name": "r²SCAN+U (U = 2.5 eV on Fe and 3 eV on W)", "program": "dft", "known_error": "On oxides and halides with a U in our tests, it missed measured formation enthalpies by 0.03 eV per atom and volumes by 1% on average. Its competing phases and elements may have used any of our builds. Put on one zero, their energies agreed within 0.13 meV per atom in nine of ten, but about one magnetic run in fifty ended in another state."}, "notes": ["A learned potential took the relaxation's first steps, and DFT finished it. No distortion of lower symmetry was looked for, except any that an order of spins or orbitals brings, so the crystal may be unstable against one.", "The values with spin–orbit coupling rest on a further run, with no atom moved and the spins started along c. All the others leave it out.", "The hull is built from a list of measured and predicted phases of these elements, in the same method. Most of those were relaxed by a learned potential and then loosely by DFT, which in a few left the potential's cell as it was.", "The energies of the metals with a U, and of O₂, F₂ and Cl₂, each have a shift that is fitted to measured formation enthalpies.", "A label such as Li1 counts that element's sites, in the structure's order.", "Our list of phases has no other structure of this formula, so none was compared.", "The formation energy isn't corrected for spin–orbit coupling.", "In our tests on oxides, the gap in r²SCAN with a U missed measured ones by 0.5 eV on average, and was about as often too wide as too narrow.", "r²SCAN+U can choose the wrong magnetic order, or give one to a crystal that really has none."], "caution": "Some of these results are doubtful; see the notes after them.", "values": {"formation_energy_eV_per_atom": -1.772, "energy_above_hull_meV_per_atom": 105, "band_gap_eV": 0.5, "density_g_per_cm3": 5.48, "volume_Å3_per_atom": 9.74, "magnetic_order": "antiferromagnetic", "kind_of_order_is_decided_in_this_method": true, "net_moment_μB_per_formula_unit": 0.0, "band_gap_with_spin_orbit_eV": 0.5, "dimensions_of_bonding": 3, "is_polar": true, "nearest_neighbours_Å": {"Fe–O": 1.79, "W–O": 1.83, "Te–O": 1.87, "Li–O": 1.94}, "neighbours": {"Li1, Li2, Li3 and Li4": "6 O at 1.94 to 2.38 Å [LiO₆ octahedron, uneven bonds, angles 71 to 113°]", "Fe1 and Fe2": "6 O at 1.79 to 2.19 Å [FeO₆ octahedron, uneven bonds, angles 82 to 100°]", "W": "6 O at 1.83 to 2.06 Å [WO₆ octahedron, uneven bonds, angles 80 to 97°]", "Te": "6 O at 1.87 to 1.98 Å [TeO₆ octahedron, angles 84 to 97°]", "O1, O3, O8 and O11": "1 W at 1.83 to 1.92 Å, 1 Fe at 1.96 to 2.19 Å and 2 Li at 1.99 to 2.25 Å", "O2 and O10": "1 Te at 1.92 to 1.97 Å, 1 Fe at 1.86 to 1.94 Å and 2 Li (1 at 1.96 to 1.98 and 1 at 2.24 to 2.31 Å)", "O4": "1 Fe at 1.80 Å, 2 Li at 1.98 and 2.38 Å and 1 W at 2.03 Å", "O5, O6 and O7": "1 Te at 1.91 to 1.98 Å, 2 Li at 1.96 to 2.22 Å and 1 Fe at 1.89 to 2.02 Å", "O9": "1 Te at 1.87 Å, 2 Li at 1.94 and 2.13 Å and 1 Fe at 2.16 Å", "O12": "1 Fe at 1.79 Å, 2 Li at 2.02 and 2.17 Å and 1 W at 2.06 Å"}, "shortest_distances_of_other_pairs_Å": {"Li–Fe": 2.85, "Li–W": 2.9, "Li–Li": 3.57, "Fe–W": 3.6}, "lowest_mixture_of_other_formulas": [{"formula": "Li2WO4", "space_group": "I4_1/amd", "share_of_atoms": 0.35, "formation_energy_eV_per_atom": -2.369, "structure_is_from": "the Materials Project"}, {"formula": "Fe2TeO6", "space_group": "P4_2/mnm", "share_of_atoms": 0.245, "formation_energy_eV_per_atom": -1.507, "structure_is_from": "the Materials Project"}, {"formula": "Li4TeO5", "space_group": "P-1", "share_of_atoms": 0.227, "formation_energy_eV_per_atom": -1.981, "structure_is_from": "the Materials Project"}, {"formula": "LiFe5O8", "space_group": "P4_332", "share_of_atoms": 0.127, "formation_energy_eV_per_atom": -1.789, "structure_is_from": "the Materials Project"}, {"formula": "O2", "share_of_atoms": 0.05}], "energy_above_that_mixture_meV_per_atom": 105}, "structure": {"cell": {"a": 5.108, "b": 5.298, "c": 7.233, "alpha": 84.86, "beta": 90.69, "gamma": 92.16}, "sites": [["Li", "1a", 0, 0, 0], ["Li", "1a", -0.0015, 0.005, 0.5012], ["Li", "1a", 0.4972, 0.5087, -0.0009], ["Li", "1a", 0.5092, 0.5044, 0.501], ["Fe", "1a", 0.0078, 0.5768, 0.7825], ["Fe", "1a", 0.5129, 0.067, 0.2917], ["W", "1a", 0.0058, 0.5734, 0.2807], ["Te", "1a", 0.5053, 0.0812, 0.7922], ["O", "1a", 0.1246, 0.5989, 0.04], ["O", "1a", 0.1818, 0.9082, 0.735], ["O", "1a", 0.1903, 0.2976, 0.3671], ["O", "1a", 0.3244, 0.781, 0.3587], ["O", "1a", 0.3408, 0.3987, 0.7395], ["O", "1a", 0.3776, 0.1048, 0.0476], ["O", "1a", 0.6355, 0.1071, 0.5425], ["O", "1a", 0.6913, 0.4012, 0.238], ["O", "1a", 0.6913, 0.7937, 0.874], ["O", "1a", 0.8141, 0.2842, 0.8661], ["O", "1a", 0.8419, 0.8958, 0.248], ["O", "1a", 0.8876, 0.6051, 0.5482]], "relaxed_in": "r²SCAN+U (U = 2.5 eV on Fe and 3 eV on W)", "before_relaxation": {"source": "a calculated one from the Alexandria database", "space_group": "P1", "cell": {"a": 5.129, "b": 5.422, "c": 7.466, "alpha": 85.6, "beta": 89.96, "gamma": 89.99}, "sites": [["Li", "1a", 0, 0, 0], ["Li", "1a", 0.0059, 0.0075, 0.5037], ["Li", "1a", 0.5041, 0.5127, 0.0039], ["Li", "1a", 0.5113, 0.506, 0.4993], ["Fe", "1a", 0.0045, 0.5815, 0.7871], ["Fe", "1a", 0.5055, 0.0775, 0.2894], ["W", "1a", 0.0062, 0.5776, 0.288], ["Te", "1a", 0.5045, 0.0867, 0.7914], ["O", "1a", 0.1247, 0.6031, 0.0465], ["O", "1a", 0.1855, 0.919, 0.7366], ["O", "1a", 0.1955, 0.286, 0.3595], ["O", "1a", 0.3059, 0.7819, 0.3596], ["O", "1a", 0.3336, 0.4083, 0.7358], ["O", "1a", 0.3737, 0.1097, 0.0374], ["O", "1a", 0.6381, 0.1108, 0.5489], ["O", "1a", 0.6886, 0.414, 0.2416], ["O", "1a", 0.696, 0.7925, 0.8714], ["O", "1a", 0.8013, 0.2837, 0.8696], ["O", "1a", 0.8269, 0.9059, 0.2442], ["O", "1a", 0.8877, 0.6066, 0.541]]}}, "notes_on_the_results": {"notes": ["Through its 6 O, each Li shares faces with 0 to 1 Fe, 0 to 1 W and 0 to 1 Te, edges with 0 to 3 Fe, 0 to 2 W and 0 to 2 Te, and corners with 6 Li (Li–O–Li 116 to 124°), 0 to 3 Fe, 0 to 2 W and 0 to 2 Te. Through its 6 O, Fe1 shares a face with 1 Li, edges with 3 Li, and corners with 3 Li, 2 W and 4 Te. Through its 6 O, Fe2 shares a face with 1 Li, edges with 3 Li, and corners with 3 Li, 4 W and 2 Te. Through its 6 O, W shares a face with 1 Li, edges with 3 Li, and corners with 3 Li and 6 Fe. Through its 6 O, Te shares a face with 1 Li, edges with 3 Li, and corners with 3 Li and 6 Fe.", "The formation energy is relative to bcc Li, Fe's fitted energy, W's fitted energy, trigonal Te and O₂'s fitted energy.", "Occupations of the d shells' natural orbitals, out of 1 for each spin, with U = 2.5 eV on Fe and 3 eV on W: Fe1, majority 1.00, 0.99 × 2, 0.98, 0.74 and minority 0.34, 0.27, 0.17, 0.14, 0.13; Fe2, majority 0.99 × 3, 0.98, 0.75 and minority 0.34, 0.27, 0.17, 0.15, 0.12; W, majority 0.40, 0.39, 0.35, 0.34, 0.33 and minority 0.40, 0.38, 0.35, 0.34, 0.31.", "The electrons with a U may settle in several states, and this is the lowest that a search found in this cell.", "Whether the band gap is direct is left open, since the calculated cell, of 40 atoms, is nearly 4 copies of a smaller one, whose bands it folds together."]}, "run_times": {"relaxation_and_ground_state": ["The learned potential PET-OMat, first guess at the structure, which DFT may not use (20 atoms): 13 s on 4 vCPUs (AMD EPYC).", "r²SCAN+U single point, 28 runs: from 15 s (20 atoms, 54 k-points, spin-polarised) to 89 s (40 atoms, 96 k-points, spin-polarised) on 16 vCPUs (Intel Xeon), summing to 18 min.", "r²SCAN+U search for the lowest filling of the orbitals, 2 runs (spin-polarised, light settings): 69 s (40 atoms, 8 k-points) and 2.2 min (20 atoms, 18 k-points) on 4 vCPUs (Intel Xeon).", "r²SCAN+U relaxation, 2 runs (spin-polarised): 75 s (40 atoms, 48 k-points, 6 steps) and 3.1 min (20 atoms, 200 k-points, 11 steps) on 16 vCPUs (Intel Xeon).", "r²SCAN+U single point with band energies, 3 runs (40 atoms, spin-polarised): from 64 s (36 k-points, bands at 13 k-points) to 4.9 min (96 k-points, bands at 194 k-points) on 16 vCPUs (Intel Xeon), summing to 9.8 min.", "r²SCAN+U+SOC single point with band energies (40 atoms, 36 k-points, bands at 13 k-points): 2.1 min on 16 vCPUs (Intel Xeon).", "Together these used 9.5 vCPU-hours."]}}